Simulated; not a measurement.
{"material": "amorphous Al₀.₆Si₀.₄O₀.₆₈N₀.₆₈ on Si", "family": "amorphous insulators on silicon, germanium and other cubic channels", "design": {"channel": "Si", "host": "Al", "guest": "Si", "share": 0.4, "nitrogen": 0.5}, "what": "one cell of amorphous Al₀.₆Si₀.₄O₀.₆₈N₀.₆₈", "formula": "Al33N37O38Si22", "method": "Quenched from the melt with the learned potential PET-MAD, which also gave the vibrations, and relaxed with its cell in r²SCAN (our DFT code). The gap with vibrations is from one snapshot, so its difference from the gap at rest is noisy. A gap is at Γ. It passes over one filled level for every 20 anions, and up to as many empty ones that are spread over fewer than ten atoms. The optical permittivity is from r²SCAN in VASP.", "check_against_measurements": {"summary": "This method failed its check, against internal photoemission from one group on 12 channels and photoemission from seven groups on silicon. Between channels, a change in the insulator's conduction edge over the channel's valence edge was 0.68 eV off (root mean square), where 0.5 was allowed and predicting no change gives 0.70. A change of insulator was 0.69 eV off for electrons, against 0.64, and 0.87 for holes, against 0.92. Without silica, both were about twice as far off as predicting no change. Against internal photoemission, the conduction edges of insulators other than silica lay 0.5 eV too low on silicon, on average, and 0.5 eV too high on germanium. Barriers for holes were 0.7 eV too high on average, and Al₂O₃'s and HfO₂'s on silicon 0.9 to 2.3 eV too high. Nine of the alloy channels weren't compared, SiGe among them. The channel's gap, which the barrier for electrons subtracts, is unchecked, as are the density, the permittivity and the bonds.", "properties": {}}, "caveats": ["By our own rule, a cell is partly crystallised if its cations' strongest Bragg peak is over half a perfect crystal's. Glassy ones have 0.15 to 0.4 of it, and some lie between.", "The hybrid's gaps of these glasses can miss those of real films by about 2 eV either way. Silica's is 9.9 eV against a measured 8.9 (Afanas'ev and Stesmans, 2000)."], "quench_ps": 14.1, "partly_crystallised": false, "density_g_cm3": 2.678, "optical_permittivity_zz": 3.117, "gap_ev": {"r2scan": 3.551, "hse06": 4.464, "dielectric_dependent_pbe0": 5.823, "dielectric_dependent_pbe0_with_vibrations": 5.633}, "cations": {"Al": {"anions_around": 4.061, "median_bond_angstrom": 1.855}, "Si": {"anions_around": 4.0, "median_bond_angstrom": 1.692}}, "largest_force_left_ev_angstrom": 0.026, "structure_from_learned_potential": {"lattice_angstrom": [[11.783, 0.0, 0.0], [0.0, 11.783, 0.0], [0.0, 0.0, 11.783]], "sites_fractional": [["Al", 0.1677, 0.0188, 0.2684], ["Si", 0.9683, 0.1429, 0.8278], ["Al", 0.4287, 0.9771, 0.326], ["N", 0.3816, 0.7549, 0.8359], ["O", 0.3155, 0.6037, 0.6952], ["Si", 0.6042, 0.409, 0.8693], ["Al", 0.3291, 0.3016, 0.6341], ["N", 0.1755, 0.6471, 0.888], ["Si", 0.2245, 0.4313, 0.1554], ["Si", 0.9221, 0.1618, 0.3657], ["O", 0.2035, 0.5531, 0.09], ["Si", 0.9631, 0.6412, 0.4534], ["O", 0.7372, 0.8795, 0.671], ["O", 0.774, 0.5637, 0.1143], ["Si", 0.0552, 0.5739, 0.8776], ["N", 0.7457, 0.4448, 0.9106], ["Al", 0.767, 0.7825, 0.7869], ["O", 0.5674, 0.505, 0.1555], ["N", 0.1299, 0.7875, 0.6716], ["O", 0.3424, 0.3031, 0.4033], ["N", 0.5336, 0.2401, 0.213], ["N", 0.1853, 0.162, 0.3253], ["Si", 0.8425, 0.5051, 0.0087], ["Al", 0.2438, 0.7256, 0.7641], ["Si", 0.2659, 0.8225, 0.1811], ["N", 0.9016, 0.514, 0.4681], ["O", 0.9345, 0.9893, 0.0747], ["Al", 0.6758, 0.2389, 0.2906], ["N", 0.926, 0.7905, 0.7756], ["Si", 0.6908, 0.507, 0.2147], ["N", 0.7784, 0.813, 0.9415], ["N", 0.8182, 0.3257, 0.521], ["Al", 0.4617, 0.4745, 0.0606], ["N", 0.7632, 0.1706, 0.1744], ["O", 0.3254, 0.2046, 0.0046], ["N", 0.3041, 0.9471, 0.2386], ["Al", 0.182, 0.1775, 0.0392], ["N", 0.0551, 0.0818, 0.7294], ["N", 0.1, 0.903, 0.4066], ["O", 0.722, 0.8055, 0.4199], ["O", 0.3592, 0.3975, 0.1376], ["O", 0.898, 0.2655, 0.8181], ["Al", 0.4206, 0.6063, 0.8183], ["Si", 0.2844, 0.1795, 0.4272], ["O", 0.5315, 0.1154, 0.0361], ["O", 0.6915, 0.7794, 0.2092], ["Si", 0.2639, 0.6416, 0.001], ["Al", 0.2159, 0.5729, 0.3653], ["Al", 0.4608, 0.2461, 0.0808], ["Si", 0.3549, 0.7425, 0.3992], ["Al", 0.1627, 0.8031, 0.5205], ["Al", 0.8365, 0.0327, 0.1746], ["Si", 0.4182, 0.8195, 0.9579], ["O", 0.8884, 0.9487, 0.518], ["N", 0.1052, 0.6629, 0.4389], ["Si", 0.792, 0.3541, 0.8056], ["O", 0.1435, 0.0469, 0.1047], ["Si", 0.9843, 0.9825, 0.4301], ["O", 0.3065, 0.8238, 0.4984], ["N", 0.056, 0.8762, 0.9348], ["Al", 0.0169, 0.4224, 0.7212], ["N", 0.6441, 0.1097, 0.6112], ["O", 0.9286, 0.7111, 0.3261], ["Al", 0.7763, 0.7107, 0.3108], ["Al", 0.0353, 0.338, 0.9928], ["N", 0.4989, 0.3552, 0.9601], ["O", 0.0661, 0.3196, 0.6383], ["N", 0.5433, 0.5158, 0.7935], ["Al", 0.5713, 0.1901, 0.7289], ["Al", 0.1139, 0.298, 0.2751], ["N", 0.9402, 0.6079, 0.9559], ["Al", 0.0059, 0.934, 0.7922], ["Al", 0.77, 0.9777, 0.9446], ["N", 0.9454, 0.0341, 0.2983], ["O", 0.5096, 0.6232, 0.6021], ["N", 0.3484, 0.6052, 0.4445], ["N", 0.3098, 0.7713, 0.0545], ["O", 0.8638, 0.4394, 0.7097], ["Si", 0.0008, 0.7195, 0.679], ["N", 0.9096, 0.3865, 0.0574], ["Si", 0.8151, 0.4555, 0.5728], ["O", 0.055, 0.1923, 0.9395], ["Al", 0.0864, 0.7713, 0.3141], ["Al", 0.6137, 0.8551, 0.319], ["N", 0.1765, 0.443, 0.2902], ["Si", 0.386, 0.5627, 0.5763], ["Si", 0.5177, 0.0489, 0.9139], ["O", 0.0049, 0.1242, 0.4812], ["O", 0.6899, 0.5029, 0.5961], ["Al", 0.7271, 0.0186, 0.7224], ["N", 0.7494, 0.3822, 0.266], ["O", 0.4182, 0.9575, 0.9375], ["Al", 0.6746, 0.8214, 0.064], ["Al", 0.8624, 0.3888, 0.3819], ["O", 0.3777, 0.4287, 0.5847], ["Al", 0.3812, 0.2703, 0.8805], ["N", 0.4039, 0.0897, 0.4374], ["Al", 0.6199, 0.0767, 0.156], ["O", 0.4697, 0.8116, 0.3556], ["N", 0.5886, 0.2433, 0.4356], ["N", 0.9149, 0.7195, 0.5635], ["O", 0.108, 0.8473, 0.1687], ["Al", 0.4699, 0.2764, 0.3429], ["O", 0.6958, 0.6716, 0.7319], ["O", 0.0298, 0.5814, 0.7306], ["Al", 0.0861, 0.1769, 0.6102], ["N", 0.1439, 0.3146, 0.1076], ["O", 0.2323, 0.1988, 0.5589], ["O", 0.0632, 0.4305, 0.8699], ["O", 0.3825, 0.5664, 0.9676], ["N", 0.8682, 0.0349, 0.8317], ["Si", 0.0597, 0.9393, 0.06], ["N", 0.2506, 0.7237, 0.2865], ["O", 0.4569, 0.2145, 0.6247], ["N", 0.7139, 0.9715, 0.0899], ["Al", 0.8048, 0.8314, 0.5444], ["O", 0.4654, 0.1526, 0.8316], ["O", 0.2957, 0.3131, 0.7756], ["Al", 0.7206, 0.2138, 0.5167], ["O", 0.7029, 0.5872, 0.324], ["Si", 0.5172, 0.1449, 0.5168], ["N", 0.641, 0.021, 0.8506], ["N", 0.9578, 0.2855, 0.3012], ["Al", 0.9315, 0.7681, 0.9329], ["O", 0.7867, 0.1544, 0.3961], ["N", 0.6604, 0.3055, 0.7765], ["Si", 0.6134, 0.5786, 0.6813], ["Al", 0.8473, 0.3017, 0.1685], ["N", 0.5754, 0.9978, 0.2841], ["O", 0.5391, 0.7872, 0.0148]]}, "structure_after_r2scan": {"lattice_angstrom": [[11.702, -0.311, -0.236], [-0.311, 11.884, 0.212], [-0.236, 0.212, 11.764]], "sites_fractional": [["Al", 0.1811, 0.0157, 0.2713], ["Si", 0.9635, 0.1492, 0.8281], ["Al", 0.4336, 0.9799, 0.3276], ["N", 0.3878, 0.7527, 0.8339], ["O", 0.3194, 0.601, 0.6946], ["Si", 0.6027, 0.4084, 0.8707], ["Al", 0.3334, 0.3005, 0.629], ["N", 0.1786, 0.6478, 0.8844], ["Si", 0.2235, 0.4345, 0.1629], ["Si", 0.9145, 0.1579, 0.3697], ["O", 0.2, 0.5512, 0.0885], ["Si", 0.96, 0.6438, 0.4549], ["O", 0.7351, 0.8813, 0.667], ["O", 0.7842, 0.5619, 0.1153], ["Si", 0.0533, 0.5764, 0.8768], ["N", 0.7478, 0.4439, 0.9119], ["Al", 0.7694, 0.7829, 0.7841], ["O", 0.5754, 0.5005, 0.1485], ["N", 0.1373, 0.7839, 0.6642], ["O", 0.3515, 0.2999, 0.4046], ["N", 0.53, 0.2404, 0.2112], ["N", 0.1871, 0.1585, 0.3223], ["Si", 0.8472, 0.5055, 0.0109], ["Al", 0.249, 0.721, 0.7579], ["Si", 0.2671, 0.8218, 0.1766], ["N", 0.899, 0.5142, 0.4706], ["O", 0.9342, 0.9825, 0.0814], ["Al", 0.6722, 0.229, 0.2909], ["N", 0.9301, 0.7967, 0.7715], ["Si", 0.6988, 0.5022, 0.2134], ["N", 0.7797, 0.8136, 0.9385], ["N", 0.817, 0.3258, 0.5278], ["Al", 0.4597, 0.4681, 0.0614], ["N", 0.7625, 0.1678, 0.1754], ["O", 0.3226, 0.2041, 0.0067], ["N", 0.3101, 0.9462, 0.2329], ["Al", 0.1789, 0.1824, 0.0461], ["N", 0.0512, 0.0942, 0.7346], ["N", 0.1047, 0.9079, 0.3963], ["O", 0.7214, 0.8031, 0.4212], ["O", 0.3583, 0.4094, 0.1533], ["O", 0.8907, 0.2663, 0.8223], ["Al", 0.4258, 0.6068, 0.8202], ["Si", 0.2874, 0.1763, 0.4272], ["O", 0.5354, 0.1124, 0.0331], ["O", 0.688, 0.7818, 0.2112], ["Si", 0.2669, 0.6384, 0.0004], ["Al", 0.2083, 0.5752, 0.3659], ["Al", 0.4672, 0.2348, 0.0743], ["Si", 0.3549, 0.7433, 0.3983], ["Al", 0.1678, 0.8044, 0.5152], ["Al", 0.8379, 0.0328, 0.1718], ["Si", 0.4195, 0.816, 0.957], ["O", 0.9054, 0.9399, 0.5236], ["N", 0.1025, 0.6658, 0.437], ["Si", 0.788, 0.3551, 0.8095], ["O", 0.143, 0.0491, 0.1112], ["Si", 0.9904, 0.9823, 0.4278], ["O", 0.3122, 0.8246, 0.4931], ["N", 0.0555, 0.8863, 0.9358], ["Al", 0.0156, 0.4263, 0.7195], ["N", 0.6369, 0.1098, 0.6115], ["O", 0.9237, 0.7158, 0.3256], ["Al", 0.7705, 0.7116, 0.3151], ["Al", 0.0322, 0.3395, 0.9969], ["N", 0.4945, 0.3532, 0.9606], ["O", 0.0654, 0.3276, 0.6389], ["N", 0.545, 0.5182, 0.7951], ["Al", 0.5697, 0.1826, 0.7326], ["Al", 0.1136, 0.294, 0.2796], ["N", 0.9434, 0.611, 0.9549], ["Al", 0.9992, 0.9466, 0.7953], ["Al", 0.7666, 0.9769, 0.9395], ["N", 0.9299, 0.0345, 0.3048], ["O", 0.5139, 0.6282, 0.6006], ["N", 0.3439, 0.6076, 0.4469], ["N", 0.3131, 0.7676, 0.055], ["O", 0.861, 0.44, 0.7116], ["Si", 0.0025, 0.7252, 0.6784], ["N", 0.9129, 0.3889, 0.0629], ["Si", 0.8087, 0.4545, 0.573], ["O", 0.0502, 0.1962, 0.9441], ["Al", 0.0843, 0.7722, 0.3096], ["Al", 0.6153, 0.8571, 0.3177], ["N", 0.1731, 0.4429, 0.2945], ["Si", 0.3871, 0.5641, 0.5779], ["Si", 0.5143, 0.0475, 0.9121], ["O", 0.0079, 0.1238, 0.4816], ["O", 0.6835, 0.4977, 0.5952], ["Al", 0.718, 0.0164, 0.7177], ["N", 0.7524, 0.3778, 0.2671], ["O", 0.4157, 0.9526, 0.9388], ["Al", 0.6787, 0.8175, 0.0625], ["Al", 0.8662, 0.3852, 0.388], ["O", 0.3841, 0.4308, 0.5857], ["Al", 0.3766, 0.2655, 0.8771], ["N", 0.3986, 0.0814, 0.4418], ["Al", 0.6265, 0.0691, 0.151], ["O", 0.4722, 0.812, 0.3556], ["N", 0.5856, 0.2446, 0.4318], ["N", 0.913, 0.7173, 0.562], ["O", 0.1077, 0.8427, 0.1636], ["Al", 0.4734, 0.2955, 0.3323], ["O", 0.7105, 0.6664, 0.7237], ["O", 0.0252, 0.586, 0.7314], ["Al", 0.0862, 0.1868, 0.6117], ["N", 0.1438, 0.3141, 0.1132], ["O", 0.2307, 0.2011, 0.5548], ["O", 0.058, 0.4341, 0.8722], ["O", 0.3826, 0.5643, 0.9684], ["N", 0.8626, 0.0365, 0.8279], ["Si", 0.0589, 0.9411, 0.0622], ["N", 0.2472, 0.7245, 0.2849], ["O", 0.4566, 0.2143, 0.623], ["N", 0.7135, 0.9696, 0.0834], ["Al", 0.8073, 0.8291, 0.5471], ["O", 0.4579, 0.1509, 0.8327], ["O", 0.2926, 0.3062, 0.7673], ["Al", 0.7164, 0.2142, 0.5171], ["O", 0.7052, 0.5812, 0.3214], ["Si", 0.5116, 0.1481, 0.5167], ["N", 0.6333, 0.0262, 0.8439], ["N", 0.9571, 0.2842, 0.3087], ["Al", 0.9353, 0.7703, 0.9317], ["O", 0.7802, 0.1546, 0.4023], ["N", 0.6521, 0.3065, 0.7813], ["Si", 0.6165, 0.5761, 0.6792], ["Al", 0.8479, 0.3025, 0.1741], ["N", 0.5805, 0.0002, 0.2841], ["O", 0.5408, 0.7837, 0.0144]]}, "run_times": ["r²SCAN and HSE06 on the channel's crystal in our DFT code (8 atoms): 26 s on 16 vCPUs (Intel Xeon).", "melt, quench and vibrations of the glass with PET-MAD, 6 runs (130 atoms): 3,363 to 4,250 s each on 4 vCPUs (AMD EPYC).", "r²SCAN relaxation of the glass in our DFT code, 6 runs (130 atoms): 141 to 482 s each on 16 vCPUs (AMD EPYC, Intel Xeon).", "levels of the glass in our DFT code, once with HSE06 and twice with dielectric-dependent PBE0, 6 runs (130 atoms): 267 to 592 s each on 16 vCPUs (Intel Xeon).", "melt and quench of the insulator on the channel with PET-MAD, 10 runs (247 atoms): 721 to 1,587 s each on 16 vCPUs (AMD EPYC, Intel Xeon).", "r²SCAN relaxation of the stack in our DFT code, 10 runs (247 atoms): 88 to 281 s each on 16 vCPUs (AMD EPYC, Intel Xeon)."]}